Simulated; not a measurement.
{"formula": "CaCuGa2", "space_group": "Cmcm", "property": "orbital make-up of the electronic states", "method": {"name": "r²SCAN, with Löwdin's projections of the states", "program": "our DFT code", "known_error": "In our tests on 61 crystals, our DFT code and VASP agreed within 0.05 eV on a centre and 1 point on a share nine times in ten, but another choice of orbitals often changes a share by 10 to 60% of itself, and typically moves a centre by 0.1 eV, or by 0.3 for an early metal's d and 0.7 for a metal's p."}, "notes": ["Our DFT code projects the states on free atoms' orbitals, made orthogonal by Löwdin's method, and our own script averages over energy, so counts and shares are approximate.", "A shell's centre is the mean energy of the middle 80% of its filled states, over all its element's atoms, and its marks are the means around their 10% and 90% points. Its count includes its share of the bonds, so a formally empty shell has one too.", "Energies are from the Fermi level, and states are counted down to −12 eV, or −17 for Ga 4s and Ga 4p. A shell may have gaps between its marks, so its centre is a mean and needn't be a level. Weight in a distant band can pull a mark far out, and the centre too.", "Densities of states are of both spins, and are converged to about 5%, except beside narrow peaks and in dips. Those at the Fermi level are averaged over about 0.1 eV, so beside a steep edge they take in its tail.", "The rest of the states lies in shells that aren't named, such as most elements' outer s, or in no orbital, as between the atoms. Most metals' empty p shells aren't projected on, so their neighbours' counts and shares take in part of that weight.", "The empty d shell of Ca is projected on for the shares, and not for the counts.", "The d shell of Ca is wide enough to take in part of the neighbours' states, so its weight at the Fermi level can be too high."], "structure": {"cell": {"a": 4.117, "b": 10.513, "c": 6.831}, "sites": [["Ca", "4c", 0, 0.0632, 0.25], ["Cu", "4c", 0, 0.7826, 0.25], ["Ga", "8f", 0, 0.3471, 0.0582]], "relaxed_in": "r²SCAN", "starting_structure": "a calculated one from the Alexandria database"}, "values": {"filled_shells": {"Cu 3d": {"electrons_per_atom": 9.7, "centre_eV": -3.59, "lower_mark_eV": -4.3, "upper_mark_eV": -2.8}, "Ga 4s": {"electrons_per_atom": 1.3, "centre_eV": -6.27, "lower_mark_eV": -9.1, "upper_mark_eV": -1.8}, "Ga 4p": {"electrons_per_atom": 2.6, "centre_eV": -2.81, "lower_mark_eV": -7.0, "upper_mark_eV": -0.6}}, "states_at_the_fermi_level_per_eV_per_atom": 0.28, "mean_states_per_eV_per_atom_in_ranges_from_the_fermi_level": {"−1.5 to 0 eV": 0.42, "−0.3 to 0 eV": 0.3, "0 to 0.3 eV": 0.28, "0 to 1.5 eV": 0.32}, "shares_at_the_fermi_level_percent": {"Ga 4p": 51, "Ca 3d": 26, "Ga 4s": 9, "Cu 3d": 6, "the rest": 9}, "states_at_the_fermi_level_per_eV_per_atom_of_its_element": {"Ca 3d": 0.29, "Cu 3d": 0.069, "Ga 4s": 0.048, "Ga 4p": 0.28}}, "ground_state": {"method": "r²SCAN", "program": "our DFT code", "energy_above_hull_meV_per_atom": 21, "magnetic_order": "none"}, "notes_on_the_results": {"notes": ["Within 1.5 eV of the Fermi level the density of states, per eV and atom and averaged over about 0.1 eV, is highest (0.56) at −1.45 eV. Within 1.5 eV of the Fermi level it is lowest (0.28) at +0.70 eV."]}, "run_times": {"this_property": ["Our DFT code, r²SCAN single point with density of states, 2 runs (8 atoms, 405 k-points, 2,890-point k-mesh for the density of states): 23 to 27 s each on 16 vCPUs (AMD EPYC).", "Of these, the runs added for the analysis of the shells (methods run: r²SCAN) used 6.1 vCPU-minutes.", "Of these, the runs added for the analysis of the Fermi level (methods run: r²SCAN) used 7.2 vCPU-minutes.", "A calculation may also rest on runs that weren't added for it."]}}